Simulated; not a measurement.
{"formula": "MgGeTeO6", "space_group": "P-31c", "property": "point defect", "of": {"defect": "N on O's site"}, "method": {"name": "HSE06 supercell at one k-point, with the atoms held where r²SCAN left them after a search in PBEsol, and corrected for its size", "program": "VASP 6.6.1, with our DFT code for the band gap and the permittivities, and pydefect 0.10.1 for the correction"}, "notes": ["Charges from +3 to −1 were calculated, in a supercell of 72 atoms whose images lie 9.9 Å apart. There, at one mean-value k-point, away from Γ, VASP relaxed 15 defect structures with PBEsol, and then, with r²SCAN, the best at each charge that the defect held. A relaxation stops, often at its first step in the second functional, once it is predicted to gain under 4 meV more in the first or 8 meV in the second, and that gain is counted. One that runs out of steps may have up to 50 meV left. The size correction (after Kumagai and Oba) uses a static permittivity of 7.8 to 10.6 by axis.", "The remaining notes are on the crystal's structure and ground state.", "The gap in r²SCAN is typically 20 to 30% too narrow, by our tests."], "caution": "Some of these results are doubtful; see the notes after them.", "values": {"host_band_gap_eV": 4.73, "stable_charges": null, "transition_levels": [{"charges": "+3/+2", "above_valence_band_eV": 1.03, "below_conduction_band_eV": 3.7}, {"charges": "+2/0", "above_valence_band_eV": null, "below_conduction_band_eV": null}, {"charges": "0/-1", "above_valence_band_eV": 3.06, "below_conduction_band_eV": 1.66}]}, "structure": {"cell": {"a": 4.969, "c": 9.096}, "sites": [["Mg", "2b", 0, 0, 0], ["Ge", "2c", "1/3", "2/3", 0.25], ["Te", "2d", "2/3", "1/3", 0.25], ["O", "12i", 0.0045, 0.359, 0.1354]], "relaxed_in": "r²SCAN", "starting_structure": "a calculated one from the Alexandria database"}, "ground_state": {"method": "r²SCAN", "program": "our DFT code", "energy_above_hull_meV_per_atom": 0, "magnetic_order": "none"}, "notes_on_the_results": {"notes": ["VASP then ran HSE06 on five of the defect's structures and on the perfect cell, with the atoms held. Those are the states that were stable in r²SCAN or might become so, and the hybrid hasn't tested any other charge. The valence-band top is the perfect cell's highest level, moved by r²SCAN's step from its k-point to the true top, and the gap of 4.7 eV is HSE06's by our DFT code. These values leave out spin–orbit coupling, which hardly changes the ground state's gap.", "The study in r²SCAN has these doubts. The closed shell at a charge of +1 came out unstable beside a stable open one, from whose structure it wasn't started. So a lower form or spin of it may have been missed, and its energy and levels aren't settled. The hybrid ran only on its structures, so a level beside a charge of +1 isn't settled here either.", "As the Fermi level rises through the gap, the defect's charge seems to go from +3 to +2, then 0, then −1. (+3/+2) lies 1.03 eV above the valence-band top and 3.70 eV below the conduction-band bottom. (+2/0) isn't settled, and came out 1.49 eV above the valence-band top and 3.24 eV below the conduction-band bottom. It takes more than one electron at once (negative U), and there the charge +1 lies 0.10 eV higher. (0/−1) lies 3.06 eV above the valence-band top and 1.66 eV below the conduction-band bottom.", "Counting from the valence-band top, the study from r²SCAN's energies, in the same gap, has (+3/+2) at 1.02 eV; (+2/0) at 1.45 eV; (0/−1) at 3.17 eV. Not all of that study's levels are settled.", "At a charge of −1, it has 1 Ge at 1.85 Å, 1 Te at 1.90 Å and 1 Mg at 2.08 Å, where O had 1 Ge at 1.90 Å, 1 Te at 1.93 Å and 1 Mg at 2.16 Å. At a charge of 0, with one unpaired electron and 79% of the atoms' spin on one N, it has 1 Ge at 1.93 Å, 1 Te at 1.99 Å and 1 Mg at 2.16 Å, where O had 1 Ge at 1.90 Å, 1 Te at 1.93 Å and 1 Mg at 2.16 Å. At a charge of +2, with one unpaired electron and 83% of the atoms' spin on one N and one O, it has 1 O at 1.33 Å and 1 Mg at 2.27 Å, where O had 1 Ge at 1.90 Å, 1 Te at 1.93 Å and 1 Mg at 2.16 Å (of which 1 Ge is now 2.47 Å away and 1 Te is now 2.22 Å away), and lies 0.7 Å off the site, and one O atom has moved 0.9 Å towards the defect's site. At a charge of +3, it has 1 O at 1.23 Å and 1 Mg at 2.25 Å, where O had 1 Ge at 1.90 Å, 1 Te at 1.93 Å and 1 Mg at 2.16 Å (of which 1 Ge is now 2.80 Å away and 1 Te is now 2.32 Å away), and lies 0.8 Å off the site, and one O atom has moved 1.0 Å towards the defect's site.", "At a charge of +3, HSE06 leaves a force of 1.6 eV/Å, net of any in the perfect cell, on an atom, so that state might gain up to some tenths of an eV by relaxing.", "No charge more positive than +3 was calculated, though it may reach one, so a level may be missing. Only the nearest neighbours are listed, so longer bonds may be left out.", "HSE06 often makes so wide a gap too narrow, by a few tenths of an eV or, in the widest, by over 2 eV, so levels may lie further from one edge or both than is given, and one just inside the true gap may be missed."], "on_the_method": {"known_error": "Only two deep acceptors' levels were checked, which were 0.06 and 0.13 eV deeper than measured."}}, "run_times": {"this_property": ["Our DFT code, r²SCAN single point (18 atoms, 75 k-points): 8 s on 4 vCPUs (Intel Xeon Platinum 8488C).", "Our DFT code, HSE06 single point with band energies (18 atoms, 32 k-points, bands at 3 k-points): 45 s on 16 vCPUs (Intel Xeon Platinum 8488C).", "Our DFT code, r²SCAN single point with band energies (18 atoms, 144 k-points, bands at 4 k-points): 15 s on 4 vCPUs (Intel Xeon 6975P-C).", "Our DFT code, r²SCAN DFPT Γ-point phonons, permittivity and Born charges with their ground state (18 atoms, 75 k-points, further k-points of its own for the field's response): 29 s on 16 vCPUs (AMD EPYC).", "pydefect, finite-size charge corrections, 20 runs: 2 to 3 s each on 4 vCPUs, summing to 44 s.", "Its runs, timed or not, include those on the perfect crystal, and the semilocal search for the defect's structures."]}}